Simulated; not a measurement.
{"formula": "KTaMoO6", "space_group": "P3", "property": "electric field gradients and quadrupole couplings", "method": {"name": "r²SCAN", "program": "dft", "known_error": "In our tests on 74 crystals, 83 quadrupole couplings of various elements lay typically 10% from the measured ones, and within 25% four times in five, though small ones can be far off."}, "notes": ["The gradients are for atoms at rest. Vzz is the tensor's principal value of largest size. A coupling is the size of eQVzz/h, for the isotope's tabulated quadrupole moment Q (Stone, IAEA, INDC(NDS)-0833, 2021). A site's number counts its element's sites in the structure's order.", "Spin–orbit coupling is left out, which can move the gradients at and beside Ta. In our tests it moved some heavy elements' by next to nothing, and Bi's in Bi₂Se₃ by over half.", "The remaining notes are on the crystal's structure and ground state.", "In a wide-gap oxide of Ti, V, Nb, Ta, Mo or W, the gap in r²SCAN is typically 0 to 15% below the measured edge of absorption, by our tests."], "structure": {"cell": {"a": 5.268, "c": 5.83}, "sites": [["K", "1a", 0, 0, 0], ["Ta", "1b", "1/3", "2/3", 0.4484], ["Mo", "1c", "2/3", "1/3", 0.5342], ["O", "3d", 0.3979, 0.003, 0.6817], ["O", "3d", 0.4032, 0.3875, 0.3045]], "relaxed_in": "r²SCAN", "starting_structure": "a calculated one from the Alexandria database"}, "values": {"sites": {"K": {"Vzz_1e21_V_per_m2": -0.91, "asymmetry": 0.0, "Vzz_axis": "along c", "isotope": "39K", "quadrupole_coupling_size_MHz": 1.33, "highest_NQR_line_MHz": 0.666}, "Ta": {"Vzz_1e21_V_per_m2": 15.4, "asymmetry": 0.0, "isotope": "181Ta", "quadrupole_coupling_size_MHz": 1184, "highest_NQR_line_MHz": 254}, "Mo": {"Vzz_1e21_V_per_m2": 1.95, "asymmetry": 0.0, "isotope": "95Mo", "quadrupole_coupling_size_MHz": 1.04, "highest_NQR_line_MHz": 0.311}, "O1": {"Vzz_1e21_V_per_m2": -1.13, "asymmetry": 0.41, "isotope": "17O", "quadrupole_coupling_size_MHz": 0.698, "highest_NQR_line_MHz": 0.203}, "O2": {"Vzz_1e21_V_per_m2": 2.92, "asymmetry": 0.79, "isotope": "17O", "quadrupole_coupling_size_MHz": 1.81, "highest_NQR_line_MHz": 0.495}}}, "ground_state": {"method": "r²SCAN", "program": "dft", "energy_above_hull_meV_per_atom": 70, "magnetic_order": "none"}, "run_times": {"this_property": ["r²SCAN single point with electric field gradients (9 atoms, 324 k-points): 23 s on 4 vCPUs (Intel Xeon)."]}}